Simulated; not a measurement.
{"formula": "CaCu(AsO4)(OH)", "space_group": "P2_12_12_1", "property": "band gap", "method": {"name": "HSE06, without phonons or spin–orbit coupling", "program": "dft", "known_error": "In our tests on nine magnetic oxides of copper, HSE06's gap was always wider than the measured one, by 1.4 eV on average."}, "notes": ["Whether the gap is direct is judged in the zone of the magnetic cell, which is twice as large as the crystal's primitive cell and folds its bands.", "Excitations within a partly filled d shell can absorb light far below this gap.", "The remaining notes are on the crystal's structure and ground state.", "r²SCAN can choose the wrong magnetic order, or give one to a crystal that really has none."], "structure": {"cell": {"a": 5.81, "b": 7.35, "c": 9.311}, "sites": [["Ca", "4a", 0.0212, 0.1335, 0.1772], ["Cu", "4a", 0.2509, 0.2542, 0.499], ["H", "4a", -0.0146, 0.4915, 0.0185], ["As", "4a", 0.0157, 0.6178, 0.6661], ["O", "4a", 0.0036, 0.11, 0.4322], ["O", "4a", 0.0038, 0.9371, 0.9533], ["O", "4a", 0.0881, 0.7907, 0.5554], ["O", "4a", 0.2363, 0.1387, 0.7464], ["O", "4a", 0.2437, 0.5995, 0.7776]], "relaxed_in": "r²SCAN", "starting_structure": "a measured one from the Crystallography Open Database"}, "values": {"band_gap_eV": 4.0, "gap_type": "direct", "least_direct_gap_eV": 4.0, "sizes_of_the_largest_moments_within_atomic_spheres_μB": {"Cu": 0.76}}, "ground_state": {"method": "r²SCAN", "program": "dft", "energy_above_hull_meV_per_atom": 0, "band_gap_eV": 1.33, "magnetic_order": "antiferromagnetic"}, "run_times": {"this_property": ["HSE06 single point (72 atoms, 9 k-points, spin-polarised): 66 s on 32 vCPUs (AMD EPYC)."]}}